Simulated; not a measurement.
{"formula": "Ba2LaTaO6", "space_group": "P2_1/c", "property": "dielectric response", "method": {"name": "r²SCAN perturbation theory, at 0 K", "program": "dft", "known_error": "In our tests against measurements, in r²SCAN, electronic permittivities under 5, in transition metals' compounds, were typically 10% off (4 crystals), and static ones from 20 to 40 were 16% off (20, mostly measured at room temperature)."}, "notes": ["The indices and the reflectance, at normal incidence, hold well below the gap and above the vibrations, and the polarisability is by Clausius and Mossotti's relation. A single permittivity is a mean over directions, and the single index and the reflectance follow from the mean electronic permittivity. The principal indices are listed lowest first, and the birefringence is their spread.", "Tensors have x along a and y in the plane of a and b, and a Born tensor is that of the atom at its site's listed position, with a row for each direction of the field. An element's sites are numbered in the structure's order.", "The listed frequencies are harmonic, at Γ and transverse, with each degenerate set given once. Stability away from Γ wasn't calculated.", "The values leave out spin–orbit coupling.", "The remaining notes are on the crystal's structure and ground state.", "In a wide-gap oxide of Ti, V, Nb, Ta, Mo or W, the gap in r²SCAN is typically 0 to 15% below the measured edge of absorption, by our tests."], "caution": "Some of these results are doubtful; see the notes after them.", "structure": {"cell": {"a": 6.165, "b": 6.097, "c": 10.537, "beta": 125.15}, "sites": [["Ba", "4e", 0.2585, 0.0067, 0.752], ["La", "2a", 0, 0, 0], ["Ta", "2d", 0.5, 0, 0.5], ["O", "4e", 0.2029, 0.0045, 0.2737], ["O", "4e", 0.3053, 0.7222, 0.0387], ["O", "4e", 0.3227, 0.2395, 0.5391]], "relaxed_in": "r²SCAN", "starting_structure": "a calculated one from the Materials Project"}, "values": {"static_permittivity": 38.4, "electronic_permittivity": 4.31, "ionic_permittivity": 34.1, "refractive_index": 2.08, "principal_refractive_indices": [2.07, 2.07, 2.088], "birefringence": 0.018, "reflectance_below_the_gap": 0.122, "electronic_polarisability_Å3_per_formula_unit": 20.3, "static_permittivity_tensor": [[31.0, 0, -1.5], [0, 46.7, 0], [-1.5, 0, 37.5]], "electronic_permittivity_tensor": [[4.36, 0, 0.01], [0, 4.29, 0], [0.01, 0, 4.29]], "born_charges_e": [{"site": "Ba", "mean": 2.69, "tensor": [[2.82, -0.05, -0.01], [-0.05, 2.66, 0], [0.03, 0.01, 2.58]]}, {"site": "La", "mean": 4.73, "tensor": [[4.86, -0.07, 0.42], [0.02, 4.59, 0.02], [-0.19, 0.03, 4.73]]}, {"site": "Ta", "mean": 6.86, "tensor": [[6.82, -0.03, -0.18], [0, 6.83, -0.04], [0.02, -0.02, 6.93]]}, {"site": "O1", "mean": -2.83, "tensor": [[-2.09, -0.01, -0.34], [-0.02, -1.79, 0.02], [-0.28, 0.02, -4.61]]}, {"site": "O2", "mean": -2.83, "tensor": [[-3.33, 1.36, 0.12], [1.37, -3.25, -0.1], [0.17, -0.14, -1.9]]}, {"site": "O3", "mean": -2.83, "tensor": [[-3.24, 1.33, 0.11], [1.37, -3.33, -0.15], [0.16, -0.2, -1.91]]}], "infrared_active_frequencies_cm-1": [54, 62, 80, 87, 88, 94, 99, 104, 118, 146, 149, 149, 157, 163, 174, 176, 192, 201, 223, 231, 243, 248, 251, 267, 283, 308, 390, 454, 463, 466, 469, 483, 483], "permittivity_that_each_adds": [0.01, 0.0, 0.32, 0.15, 7.49, 0.06, 0.0, 3.76, 1.35, 0.22, 2.95, 4.23, 0.04, 4.52, 0.23, 0.11, 0.05, 0.66, 0.19, 0.36, 1.33, 0.46, 1.98, 1.54, 0.02, 0.0, 0.0, 0.0, 0.07, 0.59, 0.74, 0.0, 0.6], "other_optical_frequencies_cm-1": [19, 64, 68, 89, 98, 102, 105, 115, 116, 152, 201, 207, 332, 359, 363, 368, 384, 415, 526, 530, 532, 668, 769, 783], "highest_polar_longitudinal_frequency_cm-1": 659}, "measured": ["Measured on Ba(La0.5Ta0.5)O3 (alloy): static permittivity 37 (ceramic, microwave frequency).", "Measured on Ba2LaTaO6 (phase not stated): static permittivity 37.1 (ceramic, microwave frequency).", "Measured on Ba(La0.5Ta0.5)O3 (alloy): static permittivity 37 (ceramic, microwave)."], "ground_state": {"method": "r²SCAN", "program": "dft", "energy_above_hull_meV_per_atom": 0, "magnetic_order": "none"}, "notes_on_the_results": {"notes": ["The k-mesh may be coarse for the vibrations. It wasn't refined further, since a small error in their forces would change the static permittivity by under 4%.", "Of the 34.1 that the ions add to the mean permittivity, 7.49 comes from the vibration at 88 cm⁻¹ (kinetic energy 51% Ba, 31% O and 14% Ta), 4.52 from that at 163 cm⁻¹ (57% La and 35% O) and 4.23 from that at 149 cm⁻¹ (61% La and 32% O). The lowest vibration that adds 0.1 or more is at 80 cm⁻¹ (77% Ba and 13% La), and adds 0.32. The polar vibrations' mean frequency, weighted by what each adds and taken over inverse squares, is 127 cm⁻¹.", "The lowest optical vibration's kinetic energy is 56% Ba and 44% O, and the highest one's 100% O.", "The lowest frequency is too near zero to tell whether the crystal would distort, since for such a vibration a real one under 20 cm⁻¹ can't be told from an imaginary one.", "The structure's symmetry forbids piezoelectricity."]}, "run_times": {"this_property": ["r²SCAN DFPT Γ-point phonons, permittivity and Born charges with their ground state (20 atoms, 36 k-points, further k-points of its own for the field's response): 80 s on 16 vCPUs (AMD EPYC)."]}}